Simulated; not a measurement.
{"material": "amorphous Hf₅₅Si₃₇Zr₈ oxide", "family": "amorphous high-κ oxides", "design": {"base": "Hf", "second": "Zr", "second_percent": 8, "third": "Si", "third_percent": 37, "fourth": null, "fourth_percent": 0, "nitrogen": 0}, "nominal_atomic_percent": {"Hf": 18.33, "O": 66.67, "Si": 12.33, "Zr": 2.67}, "method": "One cell of this glass, which learned potentials quenched from the melt and DFT then relaxed. One cell's values scatter about the glass's. Springs kept the hot anions from pairing. So fast a quench leaves more disorder than a real glass has, and the composition may really crystallise or unmix. VASP then calculated the cells in r²SCAN+rVV10 at one k-point, without spin. A cell counts as relaxed if no force is over 0.15 eV/Å. A learned potential proposes how the ions follow a strain or a field, and directions in which it slides are pinned. That can leave one cell's modulus a fifth too high. The moduli are Voigt's averages, an upper bound. Neighbours are counted within 1.32 times the cation's usual distance to its three nearest anions, and their means are over the cations. The mean bond length averages each kind of bond's median. The formation energy is from the elements' crystals and molecules, whose runs had their own cutoff and k-meshes, with no correction. The electrons' responses are plain r²SCAN's. The spectrum is of independent electrons on a finer mesh, with the empty bands raised by HSE06's shift. Tauc's line is fitted where α is 30,000 to 200,000 per cm, and no gap is given where it ends well below the cells' lowest transitions. The index is at 633 nm, from ε∞ in a finite field, with that spectrum's dispersion.", "check_against_measurements": {"summary": "Against measurements on dense films and bulk glasses of oxides and oxynitrides, this method's mean error, and its root-mean-square error in a change, were: density 1% low and 5% (45 cases); Young's modulus 18% low and 21% (29 cases); index 1% high and 3% (34 cases); dielectric constant κ 3% low and 37% (76 cases); Tauc gap 13% low and 23% (31 cases, and 1 with no value). Over amorphous materials of all sorts, they were 1% high and 2% for 50 bond lengths, and 1% high and 13% for 53 coordination numbers. No formation energy or thermal conductivity was compared.", "properties": {"density": {"bar": "met", "least_change_taken_as_resolved": "12%"}, "Young's modulus": {"bar": "missed, with an error in a change of 21% (23% among films), against a bar of 11% and 64% for predicting no change", "least_change_taken_as_resolved": "26%"}, "refractive index": {"bar": "missed, with an error in a change of 4.1% among films, against a bar of 3.5% and 19% for predicting no change", "least_change_taken_as_resolved": "7%"}, "dielectric constant κ": {"bar": "missed, with an error in a change of 37% (45% among films), against a bar of 15% and 90% for predicting no change", "least_change_taken_as_resolved": "57%"}, "Tauc gap": {"bar": "missed, with an error in a change of 23%, against a bar of 9% and 39% for predicting no change", "least_change_taken_as_resolved": "26%"}, "mean bond length": {"bar": "missed, with an error in a change of 2.7% among films, against a bar of 2% and 22% for predicting no change", "least_change_taken_as_resolved": "4%"}, "mean coordination number": {"bar": "missed, with an error in a change of 13% (15% among films), against a bar of 10% and 69% for predicting no change", "least_change_taken_as_resolved": "17%"}}}, "atoms_in_the_cell": {"Hf": 19, "O": 68, "Si": 13, "Zr": 2}, "density_g_per_cm3": 6.399, "youngs_modulus_gpa": 129.041, "mean_coordination": 5.324, "mean_bond_length_angstrom": 1.974, "formation_energy_ev_per_atom": -3.407, "static_dielectric_constant": 11.697, "refractive_index": 1.872, "tauc_gap_ev": 5.713, "bulk_modulus_gpa": 101.181, "shear_modulus_gpa": 50.115, "electronic_dielectric_constant": 3.422, "hse06_gap_between_levels_at_gamma_ev": 5.356, "failures": [], "structure_from_the_learned_potential": {"cubic_cell_side_angstrom": 10.939, "positions_angstrom": {"Hf": [[9.238, 2.86, 1.741], [2.558, 8.827, 6.415], [6.099, 6.866, 10.197], [7.821, 3.216, 4.705], [1.957, 3.992, 5.201], [6.031, 4.548, 1.643], [0.026, 7.577, 9.738], [4.077, 3.002, 8.06], [6.93, 1.133, 7.799], [3.236, 5.519, 10.908], [1.098, 0.247, 1.585], [9.915, 2.406, 7.069], [1.39, 2.643, 10.173], [9.611, 0.217, 10.356], [6.638, 8.637, 6.824], [10.132, 5.665, 7.009], [6.758, 5.0, 7.57], [0.746, 7.541, 4.171], [4.279, 6.856, 3.604]], "O": [[8.14, 6.28, 6.521], [2.383, 9.759, 1.483], [10.282, 10.127, 1.131], [1.777, 7.332, 10.575], [5.848, 0.395, 2.093], [4.101, 2.145, 3.134], [4.112, 7.057, 9.889], [1.901, 3.43, 3.05], [8.09, 9.841, 10.467], [4.869, 1.231, 7.097], [10.5, 9.546, 9.304], [10.396, 4.286, 2.501], [8.519, 9.066, 7.406], [6.623, 10.7, 6.156], [1.663, 10.306, 7.655], [3.082, 3.064, 6.42], [4.648, 5.051, 7.548], [1.375, 4.545, 0.687], [6.063, 0.571, 10.405], [5.213, 7.111, 5.758], [9.473, 1.905, 3.718], [8.009, 1.996, 6.414], [2.445, 1.821, 1.058], [0.653, 8.969, 5.634], [8.187, 1.22, 0.856], [1.419, 5.833, 3.26], [9.503, 3.981, 5.789], [7.917, 6.396, 3.608], [2.883, 3.976, 9.542], [5.772, 8.032, 3.081], [7.693, 8.409, 5.11], [9.765, 7.589, 0.36], [6.907, 6.494, 1.235], [3.836, 4.113, 1.422], [2.835, 1.543, 8.965], [6.636, 4.321, 5.766], [3.404, 5.482, 5.18], [5.275, 5.221, 3.28], [5.996, 2.712, 0.881], [8.825, 4.062, 8.124], [5.668, 8.84, 10.858], [7.645, 5.614, 9.557], [4.39, 9.594, 6.574], [10.746, 1.815, 0.675], [6.283, 7.137, 8.194], [8.2, 8.649, 2.179], [0.947, 5.158, 6.361], [6.155, 3.033, 8.333], [10.84, 7.545, 7.678], [10.211, 0.477, 5.969], [10.306, 5.65, 9.252], [8.904, 1.048, 8.623], [3.234, 9.904, 9.682], [2.726, 8.06, 4.498], [5.285, 5.118, 10.716], [4.535, 0.115, 4.489], [1.033, 0.452, 10.134], [6.468, 1.847, 4.216], [3.613, 6.923, 1.613], [10.765, 8.301, 2.714], [2.97, 7.128, 7.235], [6.355, 10.036, 8.484], [0.221, 2.773, 8.627], [0.565, 2.43, 5.417], [10.028, 6.798, 5.119], [0.742, 0.495, 3.512], [9.064, 3.854, 10.935], [7.683, 3.753, 2.673]], "Si": [[0.967, 4.636, 2.267], [5.033, 0.03, 6.014], [8.39, 6.989, 5.036], [6.542, 9.977, 10.08], [9.688, 8.646, 1.563], [5.305, 1.111, 3.452], [10.72, 1.25, 4.573], [7.172, 7.447, 2.558], [2.221, 0.014, 9.049], [4.083, 6.187, 6.497], [3.146, 2.848, 2.097], [6.546, 1.243, 0.875], [8.991, 4.735, 9.638]], "Zr": [[3.423, 8.582, 0.238], [10.32, 9.578, 7.21]]}}, "structure_relaxed_by_dft": {"cubic_cell_side_angstrom": 10.926, "positions_angstrom": {"Hf": [[9.234, 2.852, 1.749], [2.548, 8.822, 6.419], [6.101, 6.859, 10.188], [7.809, 3.23, 4.698], [1.958, 3.975, 5.195], [6.015, 4.546, 1.637], [0.038, 7.572, 9.724], [4.077, 3.002, 8.061], [6.93, 1.127, 7.783], [3.226, 5.513, 10.88], [1.103, 0.245, 1.572], [9.902, 2.404, 7.054], [1.386, 2.651, 10.17], [9.611, 0.231, 10.34], [6.613, 8.612, 6.811], [10.126, 5.669, 7.006], [6.752, 4.994, 7.564], [0.74, 7.54, 4.179], [4.253, 6.836, 3.596]], "O": [[8.134, 6.278, 6.525], [2.365, 9.726, 1.48], [10.265, 10.126, 1.13], [1.786, 7.315, 10.566], [5.849, 0.389, 2.086], [4.099, 2.135, 3.126], [4.113, 7.055, 9.876], [1.904, 3.436, 3.045], [8.091, 9.836, 10.445], [4.858, 1.229, 7.093], [10.499, 9.536, 9.301], [10.384, 4.285, 2.511], [8.508, 9.035, 7.39], [6.619, 10.69, 6.15], [1.664, 10.317, 7.651], [3.068, 3.051, 6.426], [4.643, 5.037, 7.543], [1.368, 4.542, 0.684], [6.056, 0.569, 10.375], [5.217, 7.091, 5.768], [9.459, 1.904, 3.706], [8.0, 2.006, 6.398], [2.439, 1.823, 1.051], [0.645, 8.968, 5.634], [8.175, 1.229, 0.842], [1.432, 5.846, 3.251], [9.492, 3.992, 5.774], [7.917, 6.388, 3.602], [2.866, 3.982, 9.518], [5.751, 8.014, 3.083], [7.675, 8.4, 5.096], [9.764, 7.586, 0.36], [6.895, 6.483, 1.239], [3.828, 4.115, 1.412], [2.839, 1.55, 8.975], [6.625, 4.339, 5.751], [3.395, 5.471, 5.175], [5.255, 5.202, 3.282], [5.968, 2.707, 0.87], [8.823, 4.057, 8.113], [5.673, 8.83, 10.856], [7.647, 5.612, 9.548], [4.392, 9.568, 6.568], [10.732, 1.812, 0.678], [6.273, 7.119, 8.187], [8.177, 8.652, 2.173], [0.948, 5.141, 6.357], [6.156, 3.024, 8.319], [10.848, 7.546, 7.67], [10.189, 0.471, 5.952], [10.299, 5.653, 9.243], [8.901, 1.024, 8.59], [3.253, 9.895, 9.669], [2.723, 8.052, 4.51], [5.283, 5.111, 10.689], [4.532, 0.099, 4.481], [1.038, 0.449, 10.14], [6.455, 1.853, 4.218], [3.615, 6.904, 1.609], [10.734, 8.292, 2.726], [2.955, 7.114, 7.232], [6.345, 10.004, 8.467], [0.205, 2.756, 8.626], [0.549, 2.433, 5.405], [10.021, 6.786, 5.121], [0.749, 0.496, 3.503], [9.061, 3.846, 10.926], [7.669, 3.749, 2.658]], "Si": [[0.967, 4.644, 2.267], [5.026, 0.028, 6.011], [8.382, 6.982, 5.036], [6.541, 9.96, 10.061], [9.67, 8.645, 1.564], [5.305, 1.101, 3.449], [10.706, 1.242, 4.56], [7.159, 7.443, 2.562], [2.231, 0.02, 9.052], [4.073, 6.175, 6.498], [3.147, 2.846, 2.092], [6.534, 1.243, 0.863], [8.991, 4.728, 9.628]], "Zr": [[3.437, 8.567, 0.239], [10.301, 9.584, 7.211]]}}, "run_times": ["melt and quench on the learned potential PET-MAD-S 1.6 (with VASP's single points, to correct its pressure), 6 runs (99 to 102 atoms): 5,287 to 9,009 s each on 4 vCPUs (AMD EPYC).", "r²SCAN+rVV10 relaxation in VASP, 6 runs (99 to 102 atoms): 302 to 764 s each on 16 vCPUs (AMD EPYC, Intel Xeon).", "r²SCAN response to a field in VASP, 4 runs (99 to 102 atoms): 1,012 to 2,454 s each on 16 vCPUs (AMD EPYC, Intel Xeon).", "r²SCAN+rVV10 force constants in VASP, 4 runs (99 to 102 atoms): 534 to 1,002 s each on 16 vCPUs (AMD EPYC, Intel Xeon).", "r²SCAN+rVV10 elastic constants in VASP, 6 runs (99 to 102 atoms): 748 to 1,523 s each on 16 vCPUs (AMD EPYC, Intel Xeon).", "HSE06 levels in VASP, 4 runs (99 to 102 atoms): 200 to 247 s each on 16 vCPUs (AMD EPYC, Intel Xeon).", "r²SCAN optical spectrum in VASP, 4 runs (99 to 102 atoms): 542 to 1,145 s each on 16 vCPUs (AMD EPYC, Intel Xeon)."]}